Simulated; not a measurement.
{"formula": "LaTaO4", "space_group": "Cmc2_1", "property": "point defect", "of": {"defect": "Ta vacancy"}, "method": {"name": "r²SCAN supercell at one k-point, searched from several starting structures in PBEsol, corrected for its size, and set against HSE06's band edges", "program": "VASP 6.6.1, with our DFT code for the band edges and the permittivity, and pydefect 0.10.1 for the correction", "known_error": "This sort of defect wasn't checked systematically, but donors' levels deeper than 0.1 eV were 0.4 eV from measured ones on average, and anion vacancies' 0.6 eV; formation energies were 0.5 eV off for Schottky and Frenkel pairs, nearly all in halides, and a like calculation of neutral oxygen vacancies was 0.8 eV off."}, "notes": ["Charges from +3 to −5 were calculated, in a supercell of 60 atoms whose images lie 9.5 Å apart. There, at one mean-value k-point, away from Γ, VASP relaxed 75 defect structures with PBEsol, and then, with r²SCAN, the best at each charge that the defect held. A relaxation stops, often at its first step in the second functional, once it is predicted to gain under 4 meV more in the first or 8 meV in the second, and that gain is counted. One that runs out of steps may have up to 50 meV left. The size correction (after Kumagai and Oba) uses a static permittivity of 27 to 67 by axis.", "The band edges are HSE06's, by our DFT code, 4.9 eV apart. Aligned by the mean electrostatic potential, HSE06's valence-band top lies 0.69 eV below r²SCAN's, and its conduction-band bottom 0.35 eV above r²SCAN's, whose gap is 3.87 eV with the supercell's settings. These values leave out spin–orbit coupling, which narrows the ground state's gap by 0.05 eV. Unless it is said below, a deep level stays put while those edges move, so its depth changes by that edge's shift.", "Only the nearest neighbours are listed, so longer bonds may be left out.", "The remaining notes are on the crystal's structure and ground state.", "In a wide-gap oxide of Ti, V, Nb, Ta, Mo or W, the gap in r²SCAN is typically 0 to 15% below the measured edge of absorption, by our tests."], "caution": "Some of these results are doubtful; see the notes after them.", "values": {"stable_charges": null, "transition_levels": null, "formation_energy_with_fermi_level_at_valence_band_top_eV": null, "formation_energy_with_fermi_level_in_mid_gap_eV": null}, "structure": {"cell": {"a": 3.952, "b": 14.707, "c": 5.649}, "sites": [["La", "4a", 0, 0.1712, 0], ["Ta", "4a", 0, 0.4148, 0.0473], ["O", "4a", 0, 0.0865, 0.5801], ["O", "4a", 0, 0.301, 0.2536], ["O", "4a", 0, 0.3367, 0.7804], ["O", "4a", 0, 0.4692, 0.3901]], "relaxed_in": "r²SCAN", "starting_structure": "a measured one from the Crystallography Open Database"}, "ground_state": {"method": "r²SCAN", "program": "our DFT code", "energy_above_hull_meV_per_atom": 0, "magnetic_order": "none"}, "notes_on_the_results": {"notes": ["The perfect crystal gains by a distortion that a defect or a carrier set off in another calculation, so it is probably unstable at 0 K, and these numbers are for the undistorted form.", "The defect's levels aren't settled, since at a charge of −1 and −3 the whole cell rearranged. Started from the same rearrangement, the perfect supercell gains nothing that matters in PBEsol, so the rearrangement is the defect's own, and reaches too far for this cell.", "The study goes on without counting those runs of the defect, so none of the numbers below is settled. As the Fermi level rises through the gap, the defect's charge goes from +3 to +2, then 0, then −1, then −3, then −5. (+3/+2) lies 0.86 eV above the valence-band top and 4.05 eV below the conduction-band bottom. (+2/0) lies 1.48 eV above the valence-band top and 3.43 eV below the conduction-band bottom. It takes more than one electron at once (negative U), and there the charge +1 lies 0.77 eV higher. (0/−1) lies 1.95 eV above the valence-band top and 2.96 eV below the conduction-band bottom. (−1/−3) lies 2.13 eV above the valence-band top and 2.78 eV below the conduction-band bottom. It takes more than one electron at once, but there the charge −2 lies 0.04 eV higher, so near that a negative U isn't shown. (−3/−5) lies 2.24 eV above the valence-band top and 2.68 eV below the conduction-band bottom. It takes more than one electron at once (negative U), and there the charge −4 lies 0.38 eV higher.", "At a charge of −5, its 6 nearest O (at first 1.90 to 2.10 Å away) move by 0.1 to 0.4 Å outwards. At a charge of −3, its 6 nearest O (at first 1.90 to 2.10 Å away) move by 0.1 to 0.6 Å outwards, and two O have formed a bond of 1.52 Å. At a charge of −1, one O atom nearby moves 1.8 Å, into the empty site, and then has 2 O at 1.45 to 1.48 Å, while one other O atom moves 0.9 Å. At a charge of 0, with one unpaired electron and 91% of the atoms' spin on three O, one O atom nearby moves 1.8 Å, into the empty site, and then has 2 O at 1.34 to 1.40 Å. At a charge of +2, with one unpaired electron and 82% of the atoms' spin on three O, one O atom nearby moves 1.2 Å towards the site, and then has 1 O at 1.33 Å, while 4 other O atoms move 0.7 to 1.1 Å, and 4 atoms have between them formed 2 O–O bonds of 1.29 to 1.33 Å.", "Formation energy, not settled: 4.23 eV with the Fermi level in mid-gap (2.00 eV at the valence-band top and −8.05 eV at the conduction-band bottom), under the conditions of growth that favour the defect most, with a chemical potential, counted from the element at 0 K, of −8.84 eV for Ta, in equilibrium with O₂ gas at 1000 K and 1 bar and solid La₃TaO₇ from the Materials Project. Under the conditions that favour it least, it costs 8.84 eV more. Where the energy is below zero, the defect would form until it had moved the Fermi level.", "At a charge of −4 the defect can capture a hole from the valence-band top, which frees 2.61 eV. Its luminescence isn't settled, since its levels aren't, so these numbers are only for information. The atoms then move, by 17.3 amu^½ Å in mass-weighted distance, and give 2.33 eV to phonons, so the emission peaks at 0.28 eV. Of that relaxation, 0.38 eV is the correction for the cell's size, mostly for the ions' polarisation beyond it. The motion and its forces are only those within the cell. By the forces that set off that motion, the phonons' mean energy is 10 meV, and so the Huang–Rhys factor is 234. That makes the band 0.36 eV wide at half its height in the cold, and 0.82 eV at 300 K. The two states' parabolas cross 0.01 eV up, which is the classical barrier to capture without light. Any error in HSE06's gap passes into these energies. This capture is at the level (−3/−4), 2.61 eV above the valence-band top and 2.30 eV below the conduction-band bottom. That isn't among the levels above, since the state at a charge of −4 misses being stable by 0.38 eV where it comes nearest. In that state, with one unpaired electron and 90% of the atoms' spin on two O, its 6 nearest O (at first 1.90 to 2.10 Å away) move by 0.1 to 0.5 Å outwards.", "At a charge of +3, +1, 0, −1, −2 and −3 at least one starting structure didn't settle, or rearranged the whole cell, and is left out. At a charge of −3 or above, the vacancy's holes can bond the anions around it in many ways. So further starting structures brought those anions together, or moved one towards the empty site. The most promising new structures, if any, were also relaxed in r²SCAN, and count where it finds them clearly lower. A still lower one isn't ruled out. At a charge of −5 the correction for the cell's size is 2.3 eV. It takes the charge as a point, and hasn't been tested here at so high a charge, so what rests on that state is less sure than usual. Not every starting structure settled in the search for a distortion that traps a hole at a charge of −5, so a lower state at a charge of −4 may have been missed.", "These further numbers aren't settled. States at a charge of −1 and −3 aren't counted, since the whole cell rearranged. If they are counted, then by r²SCAN's own states, at +3, +2, +1, 0, −1, −2, −3, −4 and −5, (0/−1) lies 1.62 eV above the valence-band top, (−1/−3) lies 2.13 eV above the valence-band top and (−3/−5) lies 2.40 eV above the valence-band top. At a charge of −4 the search for a trapped hole found one that is bound by 1.81 eV, but without the hole that structure relaxes in PBEsol to 0.17 eV below the counted one at −5. The distortion that traps the hole costs 1.21 eV, so that its light would peak at 1.89 eV.", "Another form of this crystal is 5 meV per atom lower, so this one may be unstable to a distortion that this supercell can't hold."]}, "run_times": {"this_property": ["Our DFT code, HSE06 single point with band energies (12 atoms, 36 k-points, bands at 6 k-points): 65 s on 16 vCPUs (AMD EPYC).", "Our DFT code, r²SCAN single point with band energies (12 atoms, 135 k-points, bands at 4 k-points): 10 s on 4 vCPUs (AMD EPYC).", "Our DFT code, r²SCAN DFPT Γ-point phonons, permittivity and Born charges with their ground state (12 atoms, 48 k-points, further k-points of its own for the field's response): 23 s on 16 vCPUs (AMD EPYC).", "pydefect, finite-size charge corrections, 97 runs: 2 to 6 s each on 4 vCPUs, summing to 4.2 min.", "Its runs, timed or not, include those on the perfect crystal, and any on an element, but not those behind its hull of competing phases."]}}